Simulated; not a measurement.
{"formula": "Sr2GaSnBi", "space_group": "Pmmn", "property": "band gap", "method": {"name": "HSE06, without phonons or spin–orbit coupling, but for the values that name the coupling", "program": "dft", "known_error": "In our tests HSE06 closed several narrow gaps, of up to 0.3 eV, and an optical one of 0.75 eV. A zero can also be false where the real crystal has a lower symmetry."}, "structure": {"origin_choice": 2, "cell": {"a": 4.555, "b": 8.791, "c": 8.221}, "sites": [["Sr", "4e", 0.25, 0.4994, 0.237], ["Ga", "2a", 0.25, 0.25, 0.5855], ["Sn", "2b", 0.25, 0.75, 0.5884], ["Bi", "2a", 0.25, 0.25, 0.9175]], "relaxed_in": "r²SCAN+rVV10", "starting_structure": "a calculated one from the Alexandria database"}, "values": {"band_gap_eV": 0.0, "band_gap_with_spin_orbit_eV": 0.0}, "ground_state": {"method": "r²SCAN+rVV10", "program": "dft", "energy_above_hull_meV_per_atom": 67, "band_gap_eV": 0.0, "band_gap_with_spin_orbit_eV": 0.0, "magnetic_order": "none"}, "notes_on_the_results": {"notes": ["The valence and conduction bands overlap, by at least 0.50 eV.", "When HSE06 is made self-consistent with spin–orbit coupling, any gap is still under 0.05 eV.", "The remaining notes are on the crystal's structure and ground state.", "Spin–orbit coupling takes the ground state's density of states at the Fermi level from 0.20 to 0.25 per eV per atom."]}, "run_times": {"this_property": ["HSE06 single point with band energies (10 atoms, 54 k-points, bands at 6 k-points): 29 s on 16 vCPUs (AMD EPYC).", "HSE06+SOC single point with band energies (10 atoms, 54 k-points, bands at 2 k-points): 2.5 min on 32 vCPUs (AMD EPYC).", "Together these used 87 vCPU-minutes."]}}